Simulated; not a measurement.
{"formula": "SrOs2P2", "space_group": "I4/mmm", "property": "relaxed structure and formation energy", "method": {"name": "r²SCAN", "program": "our DFT code", "known_error": "On compounds other than oxides and halides in our tests, it missed measured formation enthalpies by 0.06 eV per atom and volumes by 1.6% on average. Its competing phases and elements may have used any of our builds. Put on one zero, their energies agreed within 0.13 meV per atom in nine of ten, but about one magnetic run in fifty ended in another state."}, "notes": ["A learned potential took the relaxation's first steps, and DFT finished it. No distortion of lower symmetry was looked for, except any that an order of spins or orbitals brings, so the crystal may be unstable against one.", "The values with spin–orbit coupling rest on a further run, with no atom moved. All the others leave it out. In our tests on six compounds, our DFT code and VASP differed by 0.01 eV per atom on average in the coupling's effect on the formation energy.", "The hull is built from a list of measured and predicted phases of these elements, in the same method. Most of those were relaxed by a learned potential and then loosely by DFT, which in a few left the potential's cell as it was.", "In our tests the cohesive energies of 22 transition metals missed by 0.4 eV per atom on average, and a compound carries its elements' errors in proportion.", "The states at the Fermi level are averaged over about 0.1 eV.", "The formation energy is relative to fcc Sr (ferromagnetic in r²SCAN, unlike the real metal; the moments lower that metal by about 8 meV per Sr atom), hcp Os and black P (measured enthalpies usually start from red P or else from white P, which lies higher).", "Our list of phases has no other structure of this formula, so none was compared."], "structure": {"cell": {"a": 4.055, "c": 11.374}, "sites": [["Sr", "2a", 0, 0, 0], ["Os", "4d", 0, 0.5, 0.25], ["P", "4e", 0, 0, 0.3503]], "relaxed_in": "r²SCAN", "before_relaxation": {"source": "a calculated one from the Materials Project", "space_group": "I4/mmm", "cell": {"a": 4.059, "c": 11.399}, "sites": [["Sr", "2a", 0, 0, 0], ["Os", "4d", 0, 0.5, 0.25], ["P", "4e", 0, 0, 0.3498]]}}, "values": {"formation_energy_eV_per_atom": -0.756, "energy_above_hull_meV_per_atom": 0, "cohesive_energy_eV_per_atom": 5.72, "band_gap_eV": 0.0, "states_at_fermi_level_per_eV_per_atom": 0.35, "unenhanced_sommerfeld_coefficient_mJ_per_K2_per_mol_of_atoms": 0.82, "density_g_per_cm3": 9.41, "volume_Å3_per_atom": 18.7, "magnetic_order": "none", "formation_energy_with_spin_orbit_eV_per_atom": -0.73, "band_gap_with_spin_orbit_eV": 0.0, "states_at_fermi_level_with_spin_orbit_per_eV_per_atom": 0.36, "dimensions_of_bonding": 3, "is_polar": false, "nearest_neighbours_Å": {"Os–P": 2.33, "Sr–P": 3.33}, "neighbours": {"Sr": "8 P at 3.33 Å [SrP₈ cube; 2 more P at 3.98 Å]", "Os": "4 P at 2.33 Å and 4 Os at 2.87 Å [OsP₄ tetrahedron, angles 104 to 121°]", "P": "4 Os at 2.33 Å and 4 Sr at 3.33 Å"}, "shortest_distances_of_other_pairs_Å": {"Sr–Os": 3.49}, "lowest_mixture_of_other_formulas": [{"formula": "SrP", "space_group": "P-62m", "share_of_atoms": 0.4, "formation_energy_eV_per_atom": -1.251, "structure_is_from": "the Materials Project"}, {"formula": "OsP2", "space_group": "Pnnm", "share_of_atoms": 0.3, "formation_energy_eV_per_atom": -0.607, "structure_is_from": "the Materials Project"}, {"formula": "Os", "share_of_atoms": 0.3}], "energy_above_that_mixture_meV_per_atom": -73}, "notes_on_the_results": {"notes": ["Through its 8 P, Sr shares faces with 4 Sr, edges with 4 Sr and 8 Os, and corners with 16 Os. Through its 4 P, Os shares edges with 4 Sr and 4 Os, and corners with 8 Sr and 4 Os (Os–P–Os 121°).", "The relaxed crystal is itself among the listed phases, one from the Materials Project, and the Materials Project or the COD lists a sample in its space group.", "No lower state came from starting with parallel spins."]}, "run_times": {"relaxation_and_ground_state": ["Our DFT code, r²SCAN single point, 5 runs (5 atoms): from 4 s (400 k-points, light settings) to 8 s (864 k-points) on 4 vCPUs (AMD EPYC), summing to 33 s.", "Our DFT code, r²SCAN relaxation (5 atoms, 400 k-points, 5 steps): 9 s on 4 vCPUs (AMD EPYC).", "Our DFT code, r²SCAN single point with band energies (5 atoms, 512 k-points, bands at 187 k-points): 7 s on 4 vCPUs (AMD EPYC).", "Our DFT code, r²SCAN single point with density of states (5 atoms, 243 k-points, 1,944-point k-mesh for the density of states): 7 s on 4 vCPUs (AMD EPYC).", "Our DFT code, r²SCAN+SOC single point with density of states (5 atoms, 243 k-points, 1,944-point k-mesh for the density of states): 6 s on 16 vCPUs (AMD EPYC).", "Together these used 5.3 vCPU-minutes."]}}